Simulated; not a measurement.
{"formula": "Na4NpO4(OH)3·2H2O", "space_group": "P-1", "property": "magnetic ground state among collinear orders", "method": {"name": "r²SCAN", "program": "dft", "known_error": "On compounds of Ce, Yb and the actinides in our tests, it told rightly whether a magnet has a net moment or is an antiferromagnet in 29 of 41, and gave moments to 30 of 43 that have no magnetic order."}, "notes": ["The values leave out spin–orbit coupling.", "Where empty 5f levels set the gap, that in r²SCAN can be far narrower than a hybrid functional's, and we haven't tested it against measurement.", "With spin–orbit coupling a gap in r²SCAN is usually too narrow, so it needn't be nearer the real one than the gap without."], "values": {"magnetic_order": "none", "kind_of_order_is_decided_in_this_method": true, "net_moment_μB_per_formula_unit": 0.0}, "structure": {"cell": {"a": 5.928, "b": 8.036, "c": 10.856, "alpha": 104.14, "beta": 101.1, "gamma": 106.84}, "sites": [["Na", "2i", 0.0256, 0.2208, 0.0933], ["Na", "2i", 0.1124, 0.3536, 0.4235], ["Na", "2i", 0.2895, 0.0331, 0.5843], ["Na", "2i", 0.4461, 0.1589, 0.9243], ["Np", "2i", 0.1353, 0.9136, 0.2485], ["O", "2i", 0.0178, 0.1984, 0.5958], ["O", "2i", 0.0779, 0.9469, 0.7473], ["O", "2i", 0.1112, 0.2741, 0.8964], ["O", "2i", 0.25, 0.5791, 0.6367], ["O", "2i", 0.2561, 0.6343, 0.8827], ["O", "2i", 0.2905, 0.0361, 0.0924], ["O", "2i", 0.3181, 0.4511, 0.2787], ["O", "2i", 0.3533, 0.7806, 0.24], ["O", "2i", 0.3794, 0.1035, 0.3929], ["H", "2i", 0.093, 0.331, 0.629], ["H", "2i", 0.2087, 0.5119, 0.8916], ["H", "2i", 0.2528, 0.6142, 0.7858], ["H", "2i", 0.3517, 0.6859, 0.6213], ["H", "2i", 0.3308, 0.5694, 0.266], ["H", "2i", 0.428, 0.1472, 0.1441], ["H", "2i", 0.4904, 0.4546, 0.3095]], "relaxed_in": "r²SCAN", "starting_structure": "a measured one from the Crystallography Open Database"}, "ground_state": {"method": "r²SCAN", "program": "dft", "energy_above_hull_meV_per_atom": 1}, "notes_on_the_results": {"notes": ["No moments survive from a start with parallel spins."]}}